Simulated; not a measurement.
{"formula": "Ni2InSeS2", "space_group": "Cc", "property": "band gap", "method": {"name": "HSE06, without phonons or spin–orbit coupling", "program": "dft", "known_error": "In our tests on 44 magnetic insulators of 3d metals, HSE06 missed the measured gap, mostly an edge of absorption, by 0.7 eV on average, and was usually too wide."}, "notes": ["HSE06's band edges were sought on its k-mesh, at points where the ground state's bands lie at or near their edges, and where its own levels pointed to a narrower gap. So a place that symmetry doesn't fix is usually taken from those bands, and is only rough.", "HSE06 can open a false gap in a magnetic chalcogenide, pnictide or intermetallic compound of V, Cr, Fe, Co or Ni that is really a metal, or make a real gap far too wide: in one of our tests three times the measured one.", "HSE06 with spin–orbit coupling isn't set up here for magnets.", "Spin–orbit coupling, which is left out, may change this gap.", "Coordinates of k are in the reciprocal axes of the conventional cell.", "The remaining notes are on the crystal's structure and ground state.", "r²SCAN's large moments can open a gap in a chalcogenide or pnictide of Fe, Co or Ni that is really a metal, as FeSe is, though a real gap may also be over twice as wide.", "r²SCAN can choose the wrong magnetic order, or give one to a crystal that really has none."], "caution": "The crystal's structure or ground state is in some doubt; see the notes after the results.", "structure": {"cell": {"a": 6.683, "b": 11.584, "c": 6.551, "beta": 106.7}, "sites": [["Ni", "4a", 0, 0.0901, 0], ["Ni", "4a", 0.0003, 0.2535, 0.4513], ["In", "4a", 0.497, 0.0911, 0.4771], ["Se", "4a", 0.4012, 0.4114, 0.1204], ["S", "4a", 0.3527, 0.0966, 0.0764], ["S", "4a", 0.3421, 0.2629, 0.6039]], "relaxed_in": "r²SCAN", "starting_structure": "a calculated one from the Open Quantum Materials Database"}, "values": {"band_gap_eV": 1.36, "gap_type": "indirect", "valence_top_at": "Γ", "conduction_bottom_at": "near k = (0.32, 0.49, −0.15)", "least_direct_gap_eV": 1.48, "least_direct_gap_at": "near k = (0, 0.67, 0)", "band_gap_with_spin_orbit_eV": null}, "ground_state": {"method": "r²SCAN", "program": "dft", "energy_above_hull_meV_per_atom": 88, "band_gap_eV": 0.09, "magnetic_order": "antiferromagnetic"}, "notes_on_the_results": {"notes": ["The remaining notes are on the crystal's structure and ground state.", "Against the structure on which the magnetic orders were first compared, the lowest one's relaxation strains the crystal by up to 1.5% and shifts atoms by up to 0.15 Å."]}, "run_times": {"this_property": ["HSE06 single point with band energies (12 atoms, 30 k-points, bands at 6 k-points, spin-polarised): 71 s on 16 vCPUs (AMD EPYC)."]}}